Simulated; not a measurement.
{"formula": "Mg5NiPd2In2", "space_group": "P4/mbm", "property": "orbital make-up of the electronic states", "method": {"name": "r²SCAN, with Löwdin's projections of the states", "program": "our DFT code", "known_error": "In our tests on 61 crystals, our DFT code and VASP agreed within 0.05 eV on a centre and 1 point on a share nine times in ten, but another choice of orbitals often changes a share by 10 to 60% of itself, and typically moves a centre by 0.1 eV, or by 0.3 for an early metal's d and 0.7 for a metal's p."}, "notes": ["Our DFT code projects the states on free atoms' orbitals, made orthogonal by Löwdin's method, and our own script averages over energy, so counts and shares are approximate.", "A shell's centre is the mean energy of the middle 80% of its filled states, over all its element's atoms, and its marks are the means around their 10% and 90% points. Its count includes its share of the bonds, so a formally empty shell has one too.", "Energies are from the Fermi level, and states are counted down to −12 eV, or −17 for In 5s and In 5p. A shell may have gaps between its marks, so its centre is a mean and needn't be a level. Weight in a distant band can pull a mark far out, and the centre too.", "Densities of states are of both spins, and are converged to about 5%, except beside narrow peaks and in dips. Those at the Fermi level are averaged over about 0.1 eV, so beside a steep edge they take in its tail.", "These states are calculated without spin–orbit coupling, which would split In 5p."], "caution": "Some of these results are doubtful; see the notes after them.", "structure": {"cell": {"a": 10.97, "c": 3.11}, "sites": [["Mg", "2c", 0, 0.5, 0.5], ["Mg", "8j", 0.0486, 0.1888, 0.5], ["Ni", "2a", 0, 0, 0], ["Pd", "4g", 0.3616, 0.8616, 0], ["In", "4g", 0.1783, 0.6783, 0]], "relaxed_in": "r²SCAN", "starting_structure": "a calculated one from the Alexandria database"}, "values": {"filled_shells": {"Ni 3d": {"electrons_per_atom": 9.2, "centre_eV": -1.59, "lower_mark_eV": -2.3, "upper_mark_eV": -1.0}, "Pd 4d": {"electrons_per_atom": 9.6, "centre_eV": -3.33, "lower_mark_eV": -4.2, "upper_mark_eV": -2.3}, "In 5s": {"electrons_per_atom": 1.5, "centre_eV": -5.3, "lower_mark_eV": -8.0, "upper_mark_eV": -1.4}, "In 5p": {"electrons_per_atom": 2.7, "centre_eV": -2.97, "lower_mark_eV": -6.1, "upper_mark_eV": -0.5}}, "states_at_the_fermi_level_per_eV_per_atom": 0.32, "mean_states_per_eV_per_atom_in_ranges_from_the_fermi_level": {"−1.5 to 0 eV": 0.53, "−0.3 to 0 eV": 0.33, "0 to 0.3 eV": 0.36, "0 to 1.5 eV": 0.33}, "shares_at_the_fermi_level_percent": {"In 5p": 29, "Ni 3d": 12, "Pd 4d": 7, "In 5s": 6, "the rest": 46}, "states_at_the_fermi_level_per_eV_per_atom_of_its_element": {"Ni 3d": 0.39, "Pd 4d": 0.11, "In 5s": 0.094, "In 5p": 0.45}}, "ground_state": {"method": "r²SCAN", "program": "our DFT code", "energy_above_hull_meV_per_atom": 105, "magnetic_order": "none"}, "notes_on_the_results": {"notes": ["Within 1.5 eV of the Fermi level the density of states, per eV and atom and averaged over about 0.1 eV, is highest (1.43) at the lower end of that range. Within 1.5 eV of the Fermi level it is lowest (0.30) at +1.15 eV.", "The rest of the states lies in shells that aren't named, such as most elements' outer s, or in no orbital, as between the atoms. At the Fermi level it is so large that the named shells are a poor description. Most metals' empty p shells aren't projected on, so their neighbours' counts and shares take in part of that weight."]}, "run_times": {"this_property": ["Our DFT code, r²SCAN single point with density of states (20 atoms, 176 k-points, 756-point k-mesh for the density of states): 70 s on 16 vCPUs (Intel Xeon)."]}}